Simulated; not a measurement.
{"material": "amorphous Si₁₆Sb₁₀Te₅₇Se₁₇", "family": "selector and phase-change alloys", "design": {"base": "Te", "second": "Se", "second_percent": 17, "third": "Si", "third_percent": 16, "fourth": "Sb", "fourth_percent": 10}, "nominal_atomic_percent": {"Sb": 10.0, "Se": 17.0, "Si": 16.0, "Te": 57.0}, "method": "A learned potential (a NEP) cooled 6 melts of about 100 atoms (starting temperature 1200 K) at 0.7 K/ps, under 0.3 GPa, and another, PET-MAD, annealed them. r²SCAN+rVV10 then relaxed each glass's atoms and volume at 0 K. The melts were cooled under a load, which was chosen to bring six trial glasses near their measured densities. So fast a quench leaves more disorder than a real glass has, and the composition may really crystallise or unmix. The cells were relaxed in r²SCAN+rVV10 at one k-point, without spin, first by VASP and then more tightly by our DFT code, which moved a cell's atoms by up to 0.87 Å. The density, the neighbours, the spectrum and HSE06's levels are our DFT code's, of the cells as it left them. The moduli, the formation energy and any dielectric constant are VASP's, of the cells as VASP had left them. A cell counts as relaxed if no force is over 0.15 eV/Å. A learned potential proposes how the ions follow a strain or a field, and directions in which it slides are pinned. That can leave one cell's modulus a fifth too high. The moduli are Voigt's averages, an upper bound. Neighbours are counted within 0.4 Å of the sum of their covalent radii but not across four-membered rings, and their means are over the atoms. The mean bond length averages each kind of bond's median. The formation energy is from the elements' crystals and molecules, whose runs had their own cutoff and k-meshes, with no correction. The electrons' responses are plain r²SCAN's. The spectrum is our DFT code's, of independent electrons on a 2×2×2 mesh, with the empty bands raised by HSE06's shift. Tauc's line is fitted where α is 100,000 to 400,000 per cm. The index is at 1550 nm, from that spectrum alone. The index leaves out the defects' absorption, below the Tauc gap or under 0.25 eV in r²SCAN. From that cut up to the foot of the range of Tauc's fit, or to 0.2 eV above the cut if that is higher, ε₂ is capped by a curve of Tauc's form, (1 − cut/E)², which is scaled to meet the spectrum there, so that ε₂ falls to zero with no step. That shape is a choice. The index's standard error holds the cut and the cap still. A nearly gapless cell's index can be a fifth from the others'. In plain r²SCAN the mean gap of the cells is 0.61 eV at Γ, but 0.53 eV on the spectrum's mesh, so a gap at Γ can overstate a cell's band gap.", "check_against_measurements": {"summary": "Against measurements on chalcogenide films and glasses, this method's mean error, and its root-mean-square error in a change, were: density 3% low and 4% (32 cases, and 1 with no value); Young's modulus 14% low and 20% (32 cases); index 7% high and 11% (18 cases); dielectric constant κ 4% high and 24% (8 cases, and 2 with no value); Tauc gap 22% low and 29% (27 cases). Over amorphous materials of all sorts, they were 1% high and 2% for 50 bond lengths, and 1% high and 13% for 53 coordination numbers. Between like materials the Tauc gap did no better than predicting no change. There were too few cases to judge dielectric constant κ. No formation energy or thermal conductivity was compared. The check didn't have the cap on the spectrum, or our DFT code's relaxation, spectra and levels, so the errors with those are untested.", "properties": {"density": {"bar": "met", "least_change_taken_as_resolved": "10%"}, "Young's modulus": {"bar": "missed, with an error in a change of 20%, against a bar of 13% and 44% for predicting no change", "least_change_taken_as_resolved": "22%"}, "refractive index": {"bar": "missed, with an error in a change of 11%, against a bar of 3.5% and 22% for predicting no change", "least_change_taken_as_resolved": "13%"}, "mean bond length": {"bar": "missed, with an error in a change of 2.7% among films, against a bar of 2% and 22% for predicting no change", "least_change_taken_as_resolved": "4%"}, "mean coordination number": {"bar": "missed, with an error in a change of 13% (15% among films), against a bar of 10% and 69% for predicting no change", "least_change_taken_as_resolved": "17%"}}, "failed": {"Tauc gap, between like materials": "an error in a change of 29%, against a bar of 9% and 24% for predicting no change"}}, "density_g_per_cm3": {"mean": 4.857, "standard_error": 0.04, "cells": 6}, "youngs_modulus_gpa": null, "refractive_index": {"mean": 3.352, "standard_error": 0.04, "cells": 6}, "tauc_gap_ev": {"mean": 0.973, "standard_error": 0.031, "cells": 6}, "mean_coordination": {"mean": 2.507, "standard_error": 0.015, "cells": 6}, "mean_bond_length_angstrom": {"mean": 2.616, "standard_error": 0.002, "cells": 6}, "formation_energy_ev_per_atom": {"mean": -0.059, "standard_error": 0.003, "cells": 6}, "reuss_lower_bound_on_youngs_modulus_gpa": null, "neighbours": {"Sb": {"Se": {"number": 0.5, "median_distance_angstrom": 2.641}, "Te": {"number": 2.633, "median_distance_angstrom": 2.856}}, "Se": {"Sb": {"number": 0.294, "median_distance_angstrom": 2.641}, "Si": {"number": 1.647, "median_distance_angstrom": 2.297}, "Te": {"number": 0.059, "median_distance_angstrom": 2.621}}, "Si": {"Se": {"number": 1.75, "median_distance_angstrom": 2.297}, "Si": {"number": 0.062, "median_distance_angstrom": 2.365}, "Te": {"number": 2.177, "median_distance_angstrom": 2.528}}, "Te": {"Sb": {"number": 0.462, "median_distance_angstrom": 2.856}, "Si": {"number": 0.611, "median_distance_angstrom": 2.528}, "Te": {"number": 1.035, "median_distance_angstrom": 2.809}}}, "spectrum": {"note": "Near and below the gap it includes the defect states that so fast a quench leaves. There one cell's transition can dominate, and so coarse a mesh can exaggerate it. Points that those lowest transitions dominate are left out.", "photon_energy_ev": [1.0, 1.5, 2.0, 2.5, 3.0, 3.5, 4.0], "epsilon_2": [1.084, 3.796, 8.068, 10.885, 11.708, 10.64, 9.077]}, "each_cells_hse06_gap_between_levels_at_gamma_ev": [0.691, 1.04, 1.086, 0.912, 1.184, 0.574], "hse06_shift_of_the_spectrum_ev": 0.361, "each_cells_refractive_index": [3.398, 3.366, 3.364, 3.45, 3.156, 3.37], "notes_on_the_results": {"why_null": "Values of youngs_modulus_gpa and reuss_lower_bound_on_youngs_modulus_gpa that aren't known to be sound are left out.", "remarks": ["Cell 1 gave no response to a field. The electrons didn't reach self-consistency.", "Cell 2 gave no response to a field. As VASP had left it, its gap in r²SCAN is under 0.25 eV, which is too narrow for a finite field.", "Cell 3 gave no response to a field. As VASP had left it, its electrons didn't converge along every axis, and its response is left out.", "Cell 4 gave no response to a field. As VASP had left it, its Born charges missed their sum rule by over 0.1 e an atom, as a stalled run's can, and it is left out.", "HSE06's highest filled and lowest empty levels at Γ may be a defect's.", "HSE06's shift is how much further apart it puts the six levels on each side of the gap, on average, than r²SCAN does.", "Tauc's line is fitted to the cells' mean r²SCAN spectrum of independent electrons, raised by HSE06's shift, where α is 100,000 to 400,000 cm⁻¹.", "The cells that have a spectrum have a mean density of 4.857 g/cm³.", "The index depends on the place and the shape of its cut. With a linear ramp from 0.2 eV below the cut to 0.2 eV above it, in place of the cap, it would be 3.404."]}, "run_times": ["melt and quench on a learned NEP in LAMMPS, and an anneal on PET-MAD-S 1.6, 6 runs (100 atoms): 1,030 to 1,109 s each on 4 vCPUs (AMD EPYC).", "r²SCAN+rVV10 relaxation in our DFT code, 6 runs (100 atoms): 126 to 513 s each on 8 vCPUs (AMD EPYC, Intel Xeon).", "r²SCAN optical spectrum and HSE06 levels in our DFT code, 6 runs (100 atoms): 163 to 305 s each on 16 vCPUs (AMD EPYC, Intel Xeon)."]}